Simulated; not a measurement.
{"formula": "NiCrTeO6", "space_group": "P-31c", "property": "magnetic moments under pressure", "method": {"name": "r²SCAN+U (U = 2.4 eV on Ni and 1 eV on Cr), from cells of slightly less and more volume with the shape and atoms relaxed, at 0 K", "program": "dft", "known_error": "In our tests of r²SCAN on three strongly magnetic metals, the net moment's fall with pressure was within 12% of the measured one in two of them, but three times too small in YFe₂, and in 29 crystals whose d ln m/d ln V was 1 or more, another meta-GGA found no magnetic order in half, and typically differed by a factor of two in the rest."}, "notes": ["The values leave out spin–orbit coupling.", "The remaining notes are on the crystal's structure and ground state.", "r²SCAN+U can choose the wrong magnetic order, or give one to a crystal that really has none."], "caution": "Some of these results are doubtful; see the notes after them.", "values": {"hydrostatic_bulk_modulus_GPa": 148}, "structure": {"cell": {"a": 5.002, "c": 8.801}, "sites": [["Ni", "2b", 0, 0, 0], ["Cr", "2c", "1/3", "2/3", 0.25], ["Te", "2d", "2/3", "1/3", 0.25], ["O", "12i", 0.0023, 0.3522, 0.1332]], "relaxed_in": "r²SCAN+U (U = 2.4 eV on Ni and 1 eV on Cr)", "starting_structure": "a calculated one from the Open Quantum Materials Database"}, "ground_state": {"method": "r²SCAN+U", "program": "dft", "energy_above_hull_meV_per_atom": 78, "magnetic_order": "ferrimagnetic"}, "notes_on_the_results": {"notes": ["With 2% less and more volume (steps of 0.02 in ln V), and the shape and atoms relaxed, in the same magnetic order, the pressure changes by +3.11 and −2.80 GPa, which is a bulk modulus of 148 GPa. Each 1% of volume changes a by 0.21% and c by 0.58%.", "The integral of the spin density's size, which is 0.48 μB per atom, changes by −0.40% when squeezed and by +0.41% when stretched, so d ln m/d ln V is 0.20.", "Its elastic constants didn't settle whether the structure is mechanically stable, and these results are for it with its symmetry kept.", "The remaining notes are on the crystal's structure and ground state.", "The Cr ions lie on a symmetry axis and, by a rough count from the net moment, may have their d level partly filled, and no run started from a Jahn–Teller distortion that alternates from ion to ion. So r²SCAN+U could have missed a gap that needs such a distortion, or an order of the orbitals or charges.", "The crystal comes out as a metal with its U, which suits insulators: a U favours moments, and an order of charges or orbitals that would open a gap can be missed."]}, "run_times": {"this_property": ["r²SCAN+U relaxation in a fixed cell, 5 runs (18 atoms, 600 k-points, spin-polarised): from 23 s (1 step) to 45 s (4 steps) on 16 vCPUs (AMD EPYC), summing to 3.1 min."]}}